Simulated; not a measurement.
{"formula": "Ba2IrCuN", "space_group": "P4/mmm", "property": "optical response and colour of a metal", "method": {"name": "r²SCAN+rVV10", "program": "dft", "known_error": "In our tests on 21 metals, its reflectance near 633 nm missed the measured one by 4 percentage points in the median, but by 19 to 28 in copper, TiN and AuAl₂, and in an earlier test by 38 in VN."}, "notes": ["The spectrum is that of independent particles, without local fields or spin–orbit coupling. The free electrons' damping isn't calculated, but taken as 0.1 eV. The transitions between bands are smeared by 0.1 eV, and their lifetimes, which would smooth peaks and dips, are left out.", "A reflectance is a flat surface's at normal incidence, and the colour is that of its mirror reflection in daylight. They and ε are means over polarisations. The film is free-standing and has that mean ε, and the sunlight is AM1.5G. The sphere is far smaller than the wavelength, and a value for a range is a mean over photon energy.", "r²SCAN+rVV10 puts the filled d bands of Cu too high, so any transitions from them begin too low, in a true metal by some tenths of an eV.", "The lowest plasmon is taken as the first energy at which ε₁ rises through zero with an ε₂ under 2, or under 5 if that zero is sharp. The strongest peak of energy loss can lie far higher. Over 8 eV ε₁ often grazes zero, so the plasmon can be many eV wide, and another zero could have counted. Its energy hasn't been tested against measurement."], "structure": {"cell": {"a": 5.692, "c": 3.754}, "sites": [["Ba", "2e", 0, 0.5, 0.5], ["Ir", "1a", 0, 0, 0], ["Cu", "1c", 0.5, 0.5, 0], ["N", "1b", 0, 0, 0.5]], "relaxed_in": "r²SCAN+rVV10", "starting_structure": "a calculated one from the Open Quantum Materials Database"}, "values": {"unscreened_plasma_energy_of_free_electrons_eV": 4.3, "least_unscreened_plasma_energy_over_polarisations_eV": 3.34, "polarisation_of_plasmon_and_onset": "along c", "lowest_plasmon_eV": 10.97, "interband_onset_eV": 0.68, "reflectance_percent": {"450 nm": 45, "550 nm": 47, "633 nm": 46, "650 nm": 46}, "permittivity_at_633_nm": {"ε1": -0.72, "ε2": 12}, "interband_ε2": {"0.5 eV": 2.9, "0.75 eV": 2.1, "1 eV": 10, "1.25 eV": 14, "1.5 eV": 16, "2 eV": 11, "3 eV": 9.1, "5 eV": 3.8}, "plasmonic_quality_−ε1/ε2_at_633_nm": 0.06, "colour_CIELAB": {"L*": 74, "a*": -1, "b*": 1, "C*": 2}, "sunlight_absorbed_by_an_opaque_piece_percent": 52, "daylight_through_a_10_nm_film_percent": 38, "width_of_hyperbolic_range_eV": 0.0, "absorption_of_a_small_sphere_in_water_um2_per_um3": {"400 to 700 nm": 20, "700 to 1350 nm": 7.3}, "mean_interband_ε2_from_800_to_2500_nm": 9.2}, "ground_state": {"method": "r²SCAN+rVV10", "program": "dft", "energy_above_hull_meV_per_atom": 36, "magnetic_order": "none"}, "notes_on_the_results": {"notes": ["The free electrons' plasma energy is 4.30 eV (3.3 across c and 5.8 along c). The plasmon is given for light polarised along c, where the crystal conducts best. That polarisation's ε₁ first rises through zero at 1.19 eV, but with an ε₂ of 23 that is too damped to count as a plasmon. The lowest zero that is sharp, or has little loss, is the plasmon at 10.97 eV.", "Up to 8 eV, the mean ε₂ of the transitions between bands has a local peak of 16 at 1.5 eV. For light polarised along c, the ε₂ of the transitions between bands first reaches 1 at 0.68 eV. A clear window, in which it stays under 1 just above the plasmon, is looked for only where the plasmon lies under 5 eV.", "At 633 nm, by axis, ε is 5.8 + 9.1i across c and −14 + 18i along c. Depending on the polarisation, it reflects 34% across c and 70% along c, a contrast of 35 points by the unrounded values.", "Between 0.5 and 5 eV, a small sphere of it in water absorbs with its most prominent peak at 0.78 eV, where its cross-section for each volume is 14 μm² per μm³ and ε is −3.6 + 4.2i for the polarisation that absorbs most. By 5 eV that cross-section has risen further, to 70. The sphere's plasmon needs ε₁ near −3.5 and a small ε₂.", "From 1.45 eV to 3.19 eV, ε₁ is negative for one polarisation and positive for another, and that is the widest of several such stretches. But to count as hyperbolic it has to be larger in size than ε₂ in both, and no such range is 0.05 eV wide. Within that stretch it comes nearest at 1.96 eV, where ε is 5.8 + 9.1i across c and −14 + 18i along c."]}, "run_times": {"this_property": ["r²SCAN+rVV10 single point with independent-particle optics (5 atoms, 504 k-points, 252-point k-mesh for the optics, 83 bands, k·p interpolation between the k-points): 34 s on 4 vCPUs (AMD EPYC)."]}}